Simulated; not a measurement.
{"formula": "LaAl(BO3)2", "space_group": "R-3", "property": "phonon spectrum", "method": {"name": "harmonic phonons by finite displacements in r²SCAN", "program": "The DFT code for the forces and phonopy 4.13 for the interpolation, with our own scripts for the force constants and sums", "known_error": "In our tests of r²SCAN on insulators without moments, the highest optical frequency at Γ, without any longitudinal shift, was typically 1.3% from the measured one (91 crystals) and the entropy at 298 K 1.2% (62), with nine in ten within about 6 and 4%, but one soft polar mode was 30% too low."}, "notes": ["The force constants are from frozen waves at 8 distinct wavevectors, on a superlattice that is at least 15 Å across.", "The LO–TO splitting is from Born charges and ε∞ found by perturbation theory with r²SCAN.", "The optical frequencies at Γ are without the shift of the longitudinal modes.", "The sums over the modes are given whether or not the crystal survives to each temperature, and leave out anharmonicity and thermal expansion.", "An instability between the calculated wavevectors could be missed, as could a weak one to a uniform strain.", "The Debye temperature is that of a Debye spectrum with the same mean frequency, and can lie far from the usual one, which rests on the sound waves.", "The dispersion's lines are in the reciprocal axes of the conventional cell, and run from Γ up to the wave that doubles the primitive cell. A point with * is interpolated, which is least sure for the lowest branches, and can make a real mode imaginary. At ζ = 0 the longitudinal modes have their shift for that direction.", "Wavevectors q are in the reciprocal axes of the conventional cell.", "The remaining notes are on the crystal's structure and ground state.", "The gap in r²SCAN is typically 20 to 30% too narrow, by our tests."], "values": {"has_imaginary_modes": false, "highest_frequency_cm-1": 1401, "optical_frequencies_at_gamma_cm-1": [109, 109, 133, 199, 199, 269, 298, 298, 332, 371, 371, 445, 445, 448, 451, 647, 647, 655, 655, 742, 767, 983, 984, 1261, 1261, 1265, 1265], "highest_longitudinal_frequency_at_gamma_cm-1": 1401, "frequencies_at_zone_boundary_cm-1": {"q = (0, 1/2, 1)": [36, 80, 104, 153, 168, 215, 217, 259, 262, 296, 360, 371, 393, 395, 419, 428, 432, 483, 613, 631, 660, 670, 752, 758, 966, 975, 1257, 1288, 1301, 1375], "q = (1/2, 0, 1/2)": [55, 93, 102, 109, 185, 222, 232, 259, 280, 294, 348, 352, 378, 389, 427, 431, 444, 466, 606, 638, 650, 689, 751, 756, 965, 974, 1258, 1292, 1325, 1363], "q = (0, 0, 3/2)": [66, 66, 102, 102, 145, 169, 169, 188, 244, 333, 333, 335, 335, 349, 449, 455, 455, 513, 643, 643, 660, 660, 776, 820, 984, 985, 1254, 1254, 1274, 1274]}, "dispersion_cm-1": {"(ζ, 0, 0)": {"ζ = 0": [0, 0, 0, 109, 133, 167, 199, 199, 269, 298, 299, 332, 371, 371, 445, 448, 451, 559, 647, 647, 655, 667, 742, 767, 983, 984, 1261, 1265, 1265, 1401], "ζ = 3/4": [52, 82, 97, 126, 161, 185, 205, 228, 267, 296, 333, 343, 370, 387, 424, 440, 470, 483, 630, 644, 654, 666, 763, 775, 974, 978, 1257, 1280, 1298, 1329], "ζ = 3/2": [36, 80, 104, 153, 168, 215, 217, 259, 262, 296, 360, 371, 393, 395, 419, 428, 432, 483, 613, 631, 660, 670, 752, 758, 966, 975, 1257, 1288, 1301, 1375]}, "(ζ, ζ, 0)": {"ζ = 0": [0, 0, 0, 109, 133, 167, 199, 199, 269, 298, 299, 332, 371, 371, 445, 448, 451, 559, 647, 647, 655, 667, 742, 767, 983, 984, 1261, 1265, 1265, 1401], "ζ = 1/3*": [77, 89, 106, 157, 194, 207, 254, 282, 286, 311, 321, 322, 396, 403, 412, 432, 442, 449, 624, 647, 654, 655, 753, 753, 968, 969, 1274, 1292, 1308, 1369], "ζ = 1/2": [36, 80, 104, 153, 168, 215, 217, 259, 262, 296, 360, 371, 393, 395, 419, 428, 432, 483, 613, 631, 660, 670, 752, 758, 966, 975, 1257, 1288, 1301, 1375]}, "(0, 0, ζ)": {"ζ = 0": [0, 0, 0, 109, 109, 197, 199, 199, 269, 298, 298, 354, 371, 371, 445, 445, 451, 519, 647, 647, 655, 655, 767, 826, 984, 985, 1261, 1261, 1265, 1265], "ζ = 3/4*": [46, 46, 96, 104, 104, 185, 185, 191, 261, 310, 310, 351, 359, 359, 450, 450, 450, 517, 645, 645, 658, 658, 772, 823, 983, 985, 1256, 1256, 1270, 1270], "ζ = 3/2": [66, 66, 102, 102, 145, 169, 169, 188, 244, 333, 333, 335, 335, 349, 449, 455, 455, 513, 643, 643, 660, 660, 776, 820, 984, 985, 1254, 1254, 1274, 1274]}}, "density_of_states": {"bin_width_cm-1": 100, "percent_of_modes": [8, 11, 14, 13, 13, 1, 13, 7, 0, 7, 0, 0, 8, 5, 0]}, "mean_frequency_cm-1": 543, "mean_frequency_by_element_cm-1": {"La": 111, "Al": 409, "B": 915, "O": 513}, "debye_temperature_of_the_mean_frequency_K": 1041, "widest_gap_cm-1": 267, "branch_groups": [{"branches": 18, "range_cm-1": [0, 559], "kinetic_energy_percent": {"O": 60, "La": 17, "Al": 15}}, {"branches": 4, "range_cm-1": [606, 689], "kinetic_energy_percent": {"O": 87}}, {"branches": 2, "range_cm-1": [742, 826], "kinetic_energy_percent": {"B": 70, "O": 28}}, {"branches": 2, "range_cm-1": [965, 985], "kinetic_energy_percent": {"O": 99}}, {"branches": 4, "range_cm-1": [1252, 1401], "kinetic_energy_percent": {"B": 72, "O": 27}}], "zero_point_energy_meV_per_atom": 100.9, "vibrational_free_energy_meV_per_atom": {"50 K": 101, "100 K": 99, "200 K": 92, "298 K": 80, "600 K": 11, "1000 K": -130}, "vibrational_entropy_J_per_K_mol_atoms": {"50 K": 1.2, "100 K": 3.8, "200 K": 9.7, "298 K": 15.1, "600 K": 28.0, "1000 K": 39.3}, "isochoric_heat_capacity_J_per_K_mol_atoms": {"50 K": 2.3, "100 K": 5.8, "200 K": 11.6, "298 K": 15.4, "600 K": 21.0, "1000 K": 23.2}, "isochoric_specific_heat_at_298_K_J_per_g_K": 0.542, "mean_on_site_force_constant_N_per_m": {"La": 155, "Al": 299, "B": 639, "O": 344}, "rms_displacement_along_one_axis_at_298_K_Å": {"La": 0.09, "Al": 0.069, "B": 0.075, "O": 0.091}, "rms_displacement_along_one_axis_at_0_K_Å": {"La": 0.037, "Al": 0.044, "B": 0.051, "O": 0.057}, "rms_displacement_by_axis_at_298_K_Å": {"La": {"c": 0.076, "perpendicular to c": 0.097}, "Al": {"c": 0.076, "perpendicular to c": 0.066}, "B": {"c": 0.081, "perpendicular to c": 0.071}, "O": {"c": 0.103, "perpendicular to c": 0.084}}}, "structure": {"cell": {"a": 4.804, "c": 15.83}, "sites": [["La", "3a", 0, 0, 0], ["Al", "3b", 0, 0, 0.5], ["B", "6c", 0, 0, 0.2341], ["O", "18f", 0.0205, 0.4199, 0.9046]], "relaxed_in": "r²SCAN", "starting_structure": "a calculated one from the Alexandria database"}, "ground_state": {"method": "r²SCAN", "program": "dft", "energy_above_hull_meV_per_atom": 10, "magnetic_order": "none"}, "notes_on_the_results": {"notes": ["The zone's boundary is listed only where a wave doubles the cell. The softest mode there has 68% of its kinetic energy on La and 25% on O, and moves the atoms mostly perpendicular to c."]}, "run_times": {"this_property": ["r²SCAN single point, 51 runs: from 7 s (10 atoms, 128 k-points) to 26 s (20 atoms, 64 k-points) on 4 vCPUs (AMD EPYC), summing to 16 min.", "r²SCAN single point, 60 runs (40 atoms, 32 k-points): 13 to 20 s each on 16 vCPUs, summing to 16 min.", "r²SCAN DFPT permittivity and Born charges with their ground state (10 atoms, 98 k-points, further k-points of its own for the field's response): 7 s on 16 vCPUs (AMD EPYC).", "phonopy, phonon spectrum and thermal properties from given force constants (10 atoms): 5 s on 4 vCPUs (AMD EPYC).", "phonopy, phonon density of states from given force constants (10 atoms): 4 s on 4 vCPUs (AMD EPYC).", "phonopy, phonon dispersion from given force constants (10 atoms): 1 s on 4 vCPUs (AMD EPYC).", "Together these used 5.4 vCPU-hours."]}}